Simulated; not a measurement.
{"formula": "LiMg2Tl", "space_group": "Fm-3m", "property": "surface energy and work function", "of": {"face": "(1 1 1)", "termination": "half a plane of Li, with Mg at 1.00 Å beneath it as cut"}, "method": {"name": "r²SCAN on a slab", "program": "dft", "known_error": "In our r²SCAN tests, work functions were 0.2 eV too low on average and up to 0.7 (37 faces of 16 crystals), and five elements' mean surface energies within 21% of measurement; compounds' are untested."}, "notes": ["The surface stress is rough: in our test on one face of a metal, it went from 0.8 to 1.9 N/m with the mesh and the thickness.", "The cut leaves half of one plane on each side, and a face that ends in a whole plane can have very different values.", "The cut breaks 19.4 Li–Mg (2.99 Å), 14.5 Li–Tl (3.45 Å), 14.5 Mg–Mg (3.45 Å) and 9.7 Mg–Tl (2.99 Å) bonds per nm², for the two new faces together.", "The slab is bare and stoichiometric. A learned potential (PET-OMat) chose its cut and starting positions, from which r²SCAN relaxed it, with its middle held. A reconstruction may have been missed, and no other thickness was tried.", "The values leave out spin–orbit coupling.", "The remaining notes are on the crystal's structure and ground state.", "A real form can lie above another if it is made at high pressure or temperature. DFT can also misrank two forms, as r²SCAN puts rutile above anatase, and hcp Co above bcc."], "values": {"surface_energy_J_per_m2": 0.58, "work_function_eV": 2.85, "tensile_surface_stress_averaged_over_directions_N_per_m": 0.6, "outer_atoms_move_out_from_slab_middle_A": {"Li": -0.19}}, "structure": {"cell": {"a": 6.909}, "sites": [["Li", "4a", 0, 0, 0], ["Mg", "8c", 0.25, 0.25, 0.25], ["Tl", "4b", 0.5, 0.5, 0.5]], "relaxed_in": "r²SCAN", "starting_structure": "a measured one from the Crystallography Open Database", "slab": {"atoms": 32, "thickness_A": 16.0, "surface_cell": {"a": 4.89, "b": 8.46, "gamma": 90.0}}}, "ground_state": {"method": "r²SCAN", "program": "dft", "energy_above_hull_meV_per_atom": 13, "magnetic_order": "none"}, "notes_on_the_results": {"notes": ["Another cut of this face gives 0.6 J/m², as the mean of its two sides.", "The remaining notes are on the crystal's structure and ground state.", "Another structure of this formula, one from Alexandria in space group Cmcm, lies 7 meV per atom below the crystal."]}, "run_times": {"this_property": ["The learned potential PET-OMat, first guess at the structure, which DFT may not use (4 atoms): 11 s on 4 vCPUs (Intel Xeon).", "The learned potential PET-OMat, screening and relaxations of candidate slabs, 3 runs (at most 112 atoms): from 44 s (1 face) to 71 s (8 faces) on 16 vCPUs, summing to 2.7 min.", "r²SCAN relaxation in a fixed cell (24 atoms, 48 k-points, cell with vacuum, 5 steps): 4 s on one H100 GPU.", "r²SCAN relaxation in a fixed cell (40 atoms, 32 k-points, cell with vacuum, 5 steps): 36 s on 16 vCPUs (AMD EPYC).", "r²SCAN single point, 4 runs: from 20 s (4 atoms, 2,592 k-points) to 3.5 min (40 atoms, 72 k-points, cell with vacuum) on 4 vCPUs, summing to 5.2 min.", "r²SCAN single point (8 atoms, 1,428 k-points): 17 s on 16 vCPUs (AMD EPYC).", "r²SCAN relaxation in a fixed cell, 3 runs (cell with vacuum, 4 steps): from 11 s (16 atoms, 64 k-points) to 60 s (32 atoms, 40 k-points) on 16 vCPUs (Intel Xeon), summing to 87 s.", "r²SCAN single point, 3 runs (cell with vacuum): from 11 s (16 atoms, 144 k-points) to 51 s (32 atoms, 84 k-points) on 16 vCPUs (Intel Xeon), summing to 81 s.", "r²SCAN single point, 2 runs (4 atoms): 28 s (2,448 k-points) and 30 s (2,736 k-points) on 4 vCPUs (Intel Xeon).", "Together these used 2.1 vCPU-hours and 4 s of an H100.", "These runs were for 5 cuts of its faces together."]}}